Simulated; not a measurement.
{"formula": "Sr3Co4Ge4", "space_group": "I-43m", "property": "Bader charges", "method": {"name": "r²SCAN, with Bader's analysis of the density", "program": "our DFT code", "known_error": "In our tests on over 100 crystals, our DFT code's and VASP's mean charges of an element differed by 0.01 e in the median, and by about 0.3 e at most, in perchlorates, where our DFT code's match a calculation with all the electrons."}, "notes": ["A Bader charge is not an oxidation state: in a salt it's usually smaller, and in an alloy it also counts how the atoms share the space.", "Our own script averages the atoms' charges, and gives any maximum of the density on a bond between two like atoms of a non-metal or metalloid to those atoms.", "Electrons between the atoms, as in an electride, count as an atom's unless the density has a maximum there.", "The remaining notes are on the crystal's structure and ground state.", "r²SCAN puts the magnetic metals Cr, Fe and Co too low in energy beside many of their compounds, so one that has been made can seem unstable, most of all where that element is among its competing phases.", "r²SCAN can give a metal moments that are too large, or that the real one lacks, and can choose the wrong order."], "values": {"mean_charges_e": {"Sr": 1.32, "Co": -0.21, "Ge": -0.78}, "mean_basin_volumes_Å3": {"Sr": 18.3, "Co": 15.0, "Ge": 23.9}}, "structure": {"cell": {"a": 7.496}, "sites": [["Sr", "6b", 0, 0.5, 0.5], ["Co", "8c", 0.1299, 0.1299, 0.1299], ["Ge", "8c", 0.3127, 0.3127, 0.3127]], "relaxed_in": "r²SCAN", "starting_structure": "a calculated one from the Alexandria database"}, "ground_state": {"method": "r²SCAN", "program": "our DFT code", "energy_above_hull_meV_per_atom": 84, "magnetic_order": "antiferromagnetic"}, "run_times": {"this_property": ["Our DFT code, r²SCAN single point with Bader charges (22 atoms, 256 k-points, spin-polarised): 52 s on 16 vCPUs (AMD EPYC)."]}}